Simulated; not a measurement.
{"formula": "La4ZnIn2", "space_group": "R-3m", "property": "relaxed structure and formation energy", "method": {"name": "r²SCAN", "program": "dft", "known_error": "On alloys and other crystals with few anions or none in our tests, it missed measured formation enthalpies by 0.05 eV per atom and volumes by 1.5% on average. Its competing phases and elements may have used any of our builds. Put on one zero, their energies agreed within 0.13 meV per atom in nine of ten, but about one magnetic run in fifty ended in another state."}, "notes": ["A learned potential took the relaxation's first steps, and DFT finished it. No distortion of lower symmetry was looked for, except any that an order of spins or orbitals brings, so the crystal may be unstable against one.", "The hull is built from a list of measured and predicted phases of these elements, in the same method. Most of those were relaxed by a learned potential and then loosely by DFT, which in a few left the potential's cell as it was.", "The states at the Fermi level are averaged over about 0.1 eV.", "A label such as La1 counts that element's sites, in the structure's order.", "The formation energy is relative to double hcp La, hcp Zn and tetragonal In.", "Our list of phases has no other structure of this formula, so none was compared."], "caution": "Some of these results are doubtful; see the notes after them.", "values": {"formation_energy_eV_per_atom": -0.408, "energy_above_hull_meV_per_atom": 97, "cohesive_energy_eV_per_atom": 3.55, "band_gap_eV": 0.0, "states_at_fermi_level_per_eV_per_atom": 0.73, "unenhanced_sommerfeld_coefficient_mJ_per_K2_per_mol_of_atoms": 1.73, "density_g_per_cm3": 6.09, "volume_Å3_per_atom": 33.12, "magnetic_order": "antiferromagnetic", "kind_of_order_is_decided_in_this_method": false, "net_moment_μB_per_formula_unit": 0.0, "dimensions_of_bonding": 3, "is_polar": false, "nearest_neighbours_Å": {"La–Zn": 3.33, "La–In": 3.35}, "neighbours": {"La1": "1 Zn at 3.33 Å, 4 In at 3.35 Å and 6 La (3 at 3.86 and 3 at 3.88 Å)", "La2": "4 In (3 at 3.35 and 1 at 3.36 Å), 3 Zn at 3.36 Å and 6 La (3 at 3.86 and 3 at 3.88 Å)", "Zn": "8 La (2 at 3.33 and 6 at 3.36 Å) [cube]", "In": "8 La (7 at 3.35 and 1 at 3.36 Å) [cube]"}, "shortest_distances_of_other_pairs_Å": {"Zn–In": 3.87}, "lowest_mixture_of_other_formulas": [{"formula": "La5In3", "space_group": "I4/mcm", "share_of_atoms": 0.762, "formation_energy_eV_per_atom": -0.547, "structure_is_by_analogy": true}, {"formula": "LaZn2", "space_group": "Imma", "share_of_atoms": 0.143, "formation_energy_eV_per_atom": -0.4, "structure_is_from": "the Materials Project"}, {"formula": "LaZn", "space_group": "Pm-3m", "share_of_atoms": 0.095, "formation_energy_eV_per_atom": -0.329, "structure_is_from": "the Materials Project"}], "energy_above_that_mixture_meV_per_atom": 97}, "structure": {"cell": {"a": 5.478, "c": 26.758}, "sites": [["La", "6c", 0, 0, 0.1245], ["La", "6c", 0, 0, 0.3753], ["Zn", "3a", 0, 0, 0], ["In", "6c", 0, 0, 0.2498]], "relaxed_in": "r²SCAN", "before_relaxation": {"source": "a calculated one from the Alexandria database", "space_group": "R-3m", "cell": {"a": 5.477, "c": 26.521}, "sites": [["La", "6c", 0, 0, 0.1258], ["La", "6c", 0, 0, 0.377], ["Zn", "3a", 0, 0, 0], ["In", "6c", 0, 0, 0.2513]]}}, "notes_on_the_results": {"notes": ["The magnetic order is undecided, since the lowest states are too close to rank with confidence. DFT often gives a metal weak moments that the real one lacks, so this one's may not be real."]}, "run_times": {"relaxation_and_ground_state": ["The learned potential PET-MAD, first guess at the structure, which DFT may not use (7 atoms): 13 s on 4 vCPUs (AMD EPYC).", "r²SCAN single point, 9 runs (7 atoms): from 17 s (49 k-points, spin-polarised) to 2.4 min (196 k-points, spin-polarised, light settings) on 4 vCPUs (Intel Xeon), summing to 9.6 min.", "r²SCAN single point, 15 runs (spin-polarised): from 6 s (14 atoms, 98 k-points, light settings) to 54 s (14 atoms, 128 k-points, light settings) on 16 vCPUs, summing to 5.0 min.", "r²SCAN relaxation, 2 runs (spin-polarised, 4 steps): 16 s (14 atoms, 256 k-points) and 22 s (7 atoms, 196 k-points) on 16 vCPUs.", "r²SCAN single point with band energies (14 atoms, 256 k-points, bands at 59 k-points, spin-polarised): 31 s on 16 vCPUs (AMD EPYC).", "Together these used 2.3 vCPU-hours."]}}